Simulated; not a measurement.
{"formula": "Bi2ZnO4", "space_group": "C2/m", "property": "Seebeck coefficient against doping and temperature", "of": {"carriers": "holes"}, "method": {"name": "Boltzmann equation at a constant relaxation time, on r²SCAN's bands with spin–orbit coupling and without rVV10", "program": "The DFT code and BoltzTraP2 26.3.1", "known_error": "In our only tests with gaps over 1 eV in r²SCAN, on three oxides and TiCoSb, whose gaps reach 2.2 eV, it fell short of all 14 measured coefficients, typically by a third. Our checks add no k-points between the lines that a note describes, so a value can occasionally be off by several times what they show, above all where many bands cross near an edge, as in a supercell."}, "notes": ["Each mass is that of one parabolic band with as many holes and the same conductivity or Seebeck coefficient.", "The values without an axis are for grains of all orientations side by side. In so low a symmetry the axes are the conductivity's principal ones, which are found anew at each doping and temperature.", "While one sign of carrier conducts, the coefficient depends on how the relaxation time changes with energy, and not on its length. The second set of values has scattering in proportion to the density of states, which in doped crystals missed measurements by more, nearly always falling short, and sometimes had the wrong sign.", "Doping only moves the Fermi level in the static crystal's bands, which is crude at 10²¹ per cm³. Phonon drag and polarons are left out, and whether the crystal can be so doped or so heated isn't calculated.", "The remaining notes are on the crystal's structure and ground state.", "The gap of an oxide of Zn, Cd, In or tetravalent Sn in r²SCAN+rVV10 is often half the real one.", "With spin–orbit coupling a gap in r²SCAN+rVV10 is usually too narrow, so it needn't be nearer the real one than the gap without."], "caution": "The crystal's structure or ground state is in some doubt; see the notes after the results.", "values": {"net_doping_per_cm3": [1e+18, 1e+19, 1e+20, 1e+21], "seebeck_coefficient_microvolt_per_K": {"300 K": [540, 344, 158, 63], "600 K": [644, 446, 256, 117], "900 K": [716, 518, 324, 158]}, "seebeck_coefficient_with_scattering_by_density_of_states_microvolt_per_K": {"300 K": [496, 300, 121, 3], "600 K": [579, 381, 188, 29], "900 K": [633, 435, 240, 66]}, "seebeck_coefficient_by_axis_microvolt_per_K": {"best conducting": {"300 K": [548, 351, 165, 66], "600 K": [651, 453, 262, 117], "900 K": [718, 520, 325, 153]}, "second": {"300 K": [540, 342, 156, 54], "600 K": [636, 438, 246, 105], "900 K": [704, 506, 312, 145]}, "third": {"300 K": [498, 301, 114, 109], "600 K": [647, 451, 275, 193], "900 K": [784, 586, 398, 244]}}, "conductivity_over_relaxation_time_1e18_per_ohm_m_s": {"300 K": [0.019, 0.19, 1.8, 14], "600 K": [0.016, 0.16, 1.6, 13], "900 K": [0.014, 0.14, 1.3, 11]}, "conductivity_over_relaxation_time_by_axis_1e18_per_ohm_m_s": {"best conducting": {"300 K": [0.027, 0.27, 2.6, 22], "600 K": [0.024, 0.24, 2.4, 20], "900 K": [0.021, 0.21, 2.0, 17]}, "second": {"300 K": [0.027, 0.27, 2.5, 18], "600 K": [0.022, 0.22, 2.1, 16], "900 K": [0.018, 0.17, 1.7, 13]}, "third": {"300 K": [0.0042, 0.04, 0.3, 2.1], "600 K": [0.0028, 0.027, 0.25, 2.6], "900 K": [0.0027, 0.027, 0.27, 2.9]}}, "undoped_seebeck_coefficient_microvolt_per_K": {"900 K": -591}, "undoped_seebeck_coefficient_with_scattering_by_density_of_states_microvolt_per_K": {"900 K": -880}, "undoped_seebeck_coefficient_by_axis_microvolt_per_K": {"best conducting": {"900 K": -668}, "second": {"900 K": -375}, "third": {"900 K": -805}}, "undoped_conductivity_over_relaxation_time_1e18_per_ohm_m_s": {"900 K": 4e-05}, "undoped_conductivity_over_relaxation_time_by_axis_1e18_per_ohm_m_s": {"best conducting": {"900 K": 6.8e-05}, "second": {"900 K": 3.8e-05}, "third": {"900 K": 1.4e-05}}, "undoped_carriers_of_each_sign_per_cm3": {"900 K": 750000000000000.0}, "fermi_level_below_the_valence_band_top_eV": {"300 K": [-0.1, -0.04, 0.04, 0.2], "600 K": [-0.26, -0.14, -0.01, 0.18], "900 K": [-0.45, -0.27, -0.09, 0.13]}, "conductivity_mass_in_electron_masses": {"300 K": [1.4, 1.5, 1.6, 2.0], "600 K": [1.7, 1.7, 1.8, 2.2], "900 K": [2.1, 2.1, 2.1, 2.5]}, "seebeck_mass_in_electron_masses": {"300 K": [1.4, 1.4, 1.4, 2.1], "600 K": [1.6, 1.6, 1.6, 2.2], "900 K": [1.9, 1.9, 1.9, 2.2]}, "highest_power_factor_over_relaxation_time_1e10_W_per_m_K2_s": {"300 K": 5.6, "600 K": 18, "900 K": 28}, "doping_at_that_power_factor_per_cm3": {"300 K": 1e+21, "600 K": 1e+21, "900 K": 1e+21}, "seebeck_coefficient_at_that_power_factor_microvolt_per_K": {"300 K": 63, "600 K": 117, "900 K": 158}, "with_a_coefficient_of_at_least_100_microvolt_per_K": {"highest_power_factor_over_relaxation_time_1e10_W_per_m_K2_s": {"300 K": 4.6}, "doping_at_that_power_factor_per_cm3": {"300 K": 1e+20}, "seebeck_coefficient_at_that_power_factor_microvolt_per_K": {"300 K": 148}}, "gap_of_these_bands_eV": 1.95}, "structure": {"cell": {"a": 10.201, "b": 3.371, "c": 13.038, "beta": 112.34}, "sites": [["Bi", "4i", 0.2123, 0, 0.3657], ["Bi", "4i", 0.3422, 0, 0.1346], ["Zn", "2a", 0, 0, 0], ["Zn", "2c", 0, 0, 0.5], ["O", "4i", 0.0098, 0, 0.8529], ["O", "4i", 0.1547, 0, 0.6522], ["O", "4i", 0.3411, 0, 0.9696], ["O", "4i", 0.3744, 0, 0.53]], "relaxed_in": "r²SCAN+rVV10", "starting_structure": "a guess, made by putting other elements into a structure that a learned potential had relaxed, and scaling its cell"}, "ground_state": {"method": "r²SCAN+rVV10", "program": "dft", "energy_above_hull_meV_per_atom": 84, "magnetic_order": "none"}, "notes_on_the_results": {"notes": ["The bands have a gap of 1.95 eV, against a gap of 2.16 eV without spin–orbit coupling.", "The sums count the calculated bands' states within 1.2 eV of the band edges, with BoltzTraP2's limit on the Fermi function's argument (fd._FD_XMAX) set to 60. For the second set, our script finds the mean squared velocity at each energy in bins of 0.005 meV, on up to eight randomly shifted k-meshes.", "BoltzTraP2 interpolated the bands from 2,403 k-points that symmetry leaves distinct, and misses further points near the edges by about 1 meV. The crystal's lattice planes lie up to 12.1 Å apart, so each k-point near a band edge was put on a line of 16 across the zone, at right angles to those planes. As a check, the sums were repeated with lines of half as many, and with a Fourier series that is smoother from one line to the next, each time with other random shifts. That changes the given tables of Seebeck coefficients and conductivities by 2% or less, with a coefficient's size taken as at least 86 μV/K and at most 500.", "The undoped values hang on the gap, and the coefficient above all on the assumption that electrons and holes have the same relaxation time. At 900 K they hold only for a perfect crystal, since a real one's defects can outnumber so few carriers. At 300 and 600 K so few carriers cross the gap that they aren't given.", "The highest power factor is sought among the dopings of 10¹⁷ to 10²¹ per cm³ that give the coefficient the carriers' own sign, and leave the Fermi level within 0.5 eV of the gap. At 300, 600 and 900 K it is still rising at one of those limits. At 300 K its coefficient is under 100 μV/K in size, so the carriers' own conduction of heat would leave a poor thermoelectric.", "The remaining notes are on the crystal's structure and ground state.", "The crystal's relaxation moved far from the starting structure.", "Another structure of this formula, one built by analogy with a form of ZnSb₂O₄, in space group P4_2/mbc, lies 30 meV per atom below the crystal."]}, "run_times": {"this_property": ["r²SCAN single point (14 atoms, 64 k-points): 7 s on 4 vCPUs (AMD EPYC).", "r²SCAN single point (14 atoms, 225 k-points): 6 s on 16 vCPUs (AMD EPYC).", "r²SCAN single point with band energies (14 atoms, 64 k-points, bands at 104 k-points): 7 s on 16 vCPUs (AMD EPYC).", "r²SCAN single point with band energies (14 atoms, 64 k-points, bands at 17 k-points): 10 s on 4 vCPUs (AMD EPYC).", "r²SCAN+SOC single point with band energies, 3 runs (14 atoms, 64 k-points): from 20 s (bands at 64 k-points) to 38 s (bands at 125 k-points) on 16 vCPUs (AMD EPYC), summing to 90 s.", "r²SCAN+SOC single point with band energies, 9 runs (14 atoms, 64 k-points): from 33 s to 2.3 min (both of those: bands at 237 k-points) on 16 vCPUs (Intel Xeon), summing to 11 min.", "BoltzTraP2, band interpolation and Boltzmann transport, 3 runs (14 atoms, 10 bands): from 16 s (1,207 irreducible k-points) to 74 s (2,403 irreducible k-points) on 4 vCPUs (AMD EPYC), summing to 2.7 min.", "Together these used 3.5 vCPU-hours."]}}